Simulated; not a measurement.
{"formula": "RbCoF3", "space_group": "Pm-3m", "property": "magnetic ordering temperature, exchange couplings and magnons", "method": {"name": "r²SCAN+U (U = 2.3 eV on Co) fit to collinear orders' energies, with a classical Monte Carlo", "program": "The DFT code and UppASD 6.0.2", "known_error": "On oxides and fluorides with a U it was mostly too low, and came within a quarter of the measured ordering temperature for 7 of 9 in our first test but only 1 of 11 in a second, where it gave 0.1 to 2 times the measured one, and it was far too high for a ferromagnetic iodide."}, "notes": ["The couplings are from the energies of collinear orders, with the relaxed crystal held. 14 runs were made, in cells of up to 20 atoms. The k-meshes have 32 to 72 points.", "The magnons are from linear spin-wave theory without anisotropy.", "The Curie–Weiss temperature is much rougher than an ordering temperature, and can have the wrong sign where couplings compete.", "A coupling's neighbours are the number of such pairs that an atom of its first site has, on average.", "With the same couplings, quantum spins S would have mean-field and Curie–Weiss temperatures (S + 1)/S times as large as these classical ones.", "With a U the couplings and magnons may still be too strong. Classical spins order too low, which can hide that in the temperature.", "The remaining notes are on the crystal's structure and ground state.", "In our tests on five chlorides and bromides, the gap in r²SCAN with a U was up to 1.5 eV too narrow. We have tested no fluoride, whose gap may be several eV too narrow.", "r²SCAN+U can choose the wrong magnetic order, or give one to a crystal that really has none."], "values": {"neel_temperature_K": 118, "mean_field_temperature_K": 167, "curie_weiss_temperature_K": -179, "model_keeps_the_order": true, "magnon_bandwidth_meV": 29, "fastest_magnon_speed_km_per_s": 10, "mean_spins_with_what_they_induce_μB": {"Co": 3.0}, "chief_couplings": [{"pair": "Co–Co", "distance_Å": 4.12, "neighbours": 6, "spins": "opposed", "J_meV": -7.45}, {"pair": "Co–Co", "distance_Å": 5.83, "neighbours": 12, "spins": "parallel", "J_meV": -0.12}, {"pair": "Co–Co", "distance_Å": 8.25, "neighbours": 6, "spins": "parallel", "J_meV": -0.03}]}, "measured": ["Measured: Curie-Weiss temperature -180 K.", "Measured: Néel temperature 100 K (approximate)."], "structure": {"cell": {"a": 4.123}, "sites": [["Rb", "1a", 0, 0, 0], ["Co", "1b", 0.5, 0.5, 0.5], ["F", "3c", 0, 0.5, 0.5]], "relaxed_in": "r²SCAN+U (U = 2.3 eV on Co)", "starting_structure": "a calculated one from the Materials Cloud three-dimensional crystals database, as copied in the data set Massive Atomic Diversity"}, "ground_state": {"method": "r²SCAN+U", "program": "dft", "energy_above_hull_meV_per_atom": 0, "magnetic_order": "antiferromagnetic"}, "notes_on_the_results": {"notes": ["They are fitted to E = −Σ J e·e over pairs of unit vectors, so a positive J favours parallel spins. There are 4 couplings, out to 8.2 Å, which take in those of longer bonds. Of the couplings, 1 is too small to tell from none, and taken as none. The fit misses the energies by 0.01 meV per spin, where those energies span 45 meV per spin.", "All of one atom's couplings add up to: Co +43.1 meV. In such a sum each counts as positive where it favours this order. In the model, parallel spins lie 45 meV per spin above this order, with the structure held.", "In the model this order is stable against every small turn, so no spiral, canting or other order lies lower."]}, "run_times": {"this_property": ["r²SCAN+U single point, 14 runs (spin-polarised): from 8 s (10 atoms, 4×4×4 k-mesh) to 29 s (20 atoms, 32 k-points) on 4 vCPUs, summing to 4.4 min.", "UppASD, classical Heisenberg Monte Carlo temperature scan with the model's ground state and spin waves (2 spins and 24 couplings per cell, supercells of some thousands of spins): 15 s on 16 vCPUs (Intel Xeon).", "Together these used 22 vCPU-minutes."]}}